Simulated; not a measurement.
{"formula": "C4H8Cl3NO", "space_group": "Cc", "property": "Bader charges", "method": {"name": "r²SCAN+rVV10, with Bader's analysis of the density", "program": "our DFT code", "known_error": "In our tests on over 100 crystals, our DFT code's and VASP's mean charges of an element differed by 0.01 e in the median, and by about 0.3 e at most, in perchlorates, where our DFT code's match a calculation with all the electrons."}, "notes": ["Sites are numbered by element in the order of the structure's list, and are given only where an element's atoms differ by 0.05 e or more.", "A Bader charge is not an oxidation state: in a salt it's usually smaller, and in an alloy it also counts how the atoms share the space.", "Our own script averages the atoms' charges, and gives any maximum of the density on a bond between two like atoms of a non-metal or metalloid to those atoms.", "The remaining notes are on the crystal's structure and ground state.", "In a crystal of molecules, the gap in r²SCAN+rVV10 was typically 35 to 45% narrower than by G₀W₀ in our tests."], "values": {"mean_charges_e": {"C": 0.63, "H": 0.08, "O": -1.25, "N": -1.31, "Cl": -0.19}, "charges_of_unlike_sites_e": {"C1": 0.32, "C2": 1.52, "C3": 0.33, "C4": 0.35, "H1": 0.25, "H2": 0.08, "H3": 0.03, "H4": 0.05, "H5": 0.04, "H6": 0.05, "H7": 0.06, "H8": 0.06}, "mean_basin_volumes_Å3": {"C": 8.2, "H": 6.4, "O": 17.5, "N": 11.2, "Cl": 29.5}}, "structure": {"cell": {"a": 8.118, "b": 8.568, "c": 12.263, "beta": 108.33}, "sites": [["C", "4a", 0, 0.0053, 0], ["C", "4a", 0.0108, 0.3049, 0.2221], ["C", "4a", 0.0207, 0.413, 0.7086], ["C", "4a", 0.3712, 0.0371, 0.8325], ["H", "4a", 0.0627, 0.0974, 0.0601], ["H", "4a", 0.0817, 0.4431, 0.6442], ["H", "4a", 0.1106, 0.3441, 0.7766], ["H", "4a", 0.2496, 0.0231, 0.2885], ["H", "4a", 0.3429, 0.1513, 0.8615], ["H", "4a", 0.4421, 0.0321, 0.4075], ["H", "4a", 0.4041, 0.1565, 0.1699], ["H", "4a", 0.4588, 0.2919, 0.7604], ["O", "4a", 0.0945, 0.2816, 0.1551], ["N", "4a", 0.4738, 0.055, 0.7558], ["Cl", "4a", 0.1523, 0.1465, 0.5068], ["Cl", "4a", 0.324, 0.4348, 0.0423], ["Cl", "4a", 0.425, 0.4125, 0.3605]], "relaxed_in": "r²SCAN+rVV10", "starting_structure": "a measured one from the Crystallography Open Database"}, "ground_state": {"method": "r²SCAN+rVV10", "program": "our DFT code", "energy_above_hull_meV_per_atom": 285, "magnetic_order": "none"}, "notes_on_the_results": {"notes": ["The remaining notes are on the crystal's structure and ground state.", "Its volume ends 8% smaller than in the measured structure from which it began. The calculation leaves out thermal and zero-point expansion."]}, "run_times": {"this_property": ["Our DFT code, r²SCAN+rVV10 single point with Bader charges (34 atoms, 120 k-points): 25 s on 16 vCPUs (Intel Xeon)."]}}